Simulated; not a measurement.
{"material": "amorphous Ti₀.₇Ca₀.₃O₁.₇ on Si₃Ge", "family": "amorphous insulators on silicon, germanium and other cubic channels", "design": {"channel": "Si3Ge", "host": "Ti", "guest": "Ca", "share": 0.3, "nitrogen": 0}, "what": "one periodic stack of amorphous Ti₀.₇Ca₀.₃O₁.₇ and Si₃Ge(001), with two interfaces", "formula": "Ca13Ti31Ge24O91Si64", "method": "A stack is periodic, with two abrupt interfaces on Si₃Ge(001), and has no native oxide, interlayer, hydrogen or fixed charge. The insulator has just enough extra anions to take the electrons of the faces' cut bonds. The channel is an unstrained, ordered cell of eight atoms, and not a random alloy. The insulator was melted and quenched between the faces by the learned potential PET-MAD, with every mass set to 25 u, under restraints that keep the channel whole, its back bonds free of anions, the anions apart and the film unpolarised. Then r²SCAN relaxed it for up to about eight steps at one k-point, with the channel's inner planes held, and lined up the two sides by the potentials at their atoms. The insulator's edges are medians over 6 cells of the glass alone, which PET-MAD quenched and r²SCAN relaxed. They are from PBE0 with 1/ε∞ of exact exchange, in one snapshot of PET-MAD's zero-point and 300 K vibrations. The channel's edges are HSE06's at r²SCAN's lattice, with the valence edge raised as spin–orbit coupling raises r²SCAN's. The code is our DFT code, but for the channel's lattice and spin–orbit shift and the glass's ε∞, which are VASP's.", "check_against_measurements": {"summary": "This method failed its check, against internal photoemission from one group on 12 channels and photoemission from seven groups on silicon. Between channels, a change in the insulator's conduction edge over the channel's valence edge was 0.68 eV off (root mean square), where 0.5 was allowed and predicting no change gives 0.70. A change of insulator was 0.69 eV off for electrons, against 0.64, and 0.87 for holes, against 0.92. Without silica, both were about twice as far off as predicting no change. Against internal photoemission, the conduction edges of insulators other than silica lay 0.5 eV too low on silicon, on average, and 0.5 eV too high on germanium. Barriers for holes were 0.7 eV too high on average, and Al₂O₃'s and HfO₂'s on silicon 0.9 to 2.3 eV too high. Nine of the alloy channels weren't compared, SiGe among them. The channel's gap, which the barrier for electrons subtracts, is unchecked, as are the density, the permittivity and the bonds.", "properties": {}}, "caveats": ["The potential feels no long-range field, and it sets where the ions near the interface end up, and so the interface's dipole. Melting eight pairs again in r²SCAN moved their mean barriers by up to 0.7 eV, and the standard errors leave that out.", "A stack has a gap if r²SCAN gives it over 0.3 eV at its one k-point. The others are averaged in, and the mean is unsound if they are the majority.", "By our own rule, a cell is partly crystallised if its cations' strongest Bragg peak is over half a perfect crystal's. Glassy ones have 0.15 to 0.4 of it, and some lie between.", "The hybrid's gaps of these glasses can miss those of real films by about 2 eV either way. Silica's is 9.9 eV against a measured 8.9 (Afanas'ev and Stesmans, 2000)."], "against_photoemission": "This very pair wasn't compared. In the check's TiO₂ on Si, the barrier for holes is 1.13 eV above one group's measured value. This design may miss by another amount.", "this_stack": {"electron_barrier_ev": 1.284, "hole_barrier_ev": 2.91, "r2scan_gap_at_one_k_point_ev": 0.048}, "mean_of_all_stacks": {"electron_barrier_ev": 1.0, "hole_barrier_ev": 3.19, "percent_with_a_gap": 80.0}, "partly_crystallised": false, "strongest_bragg_peak_of_the_cations": 0.248, "mean_atom_of_the_channel_faces": {"bonds_to_insulator_anions": 1.938, "bonds_to_insulator_cations": 0.0, "bonds_along_the_face": 0.0, "share_with_under_four_bonds": 0.062}, "largest_force_left_ev_angstrom": 0.096, "quench_ps": 13.8, "structure_from_learned_potential": {"lattice_angstrom": [[10.99, 0.0, 0.0], [0.0, 10.99, 0.0], [0.0, 0.0, 31.308]], "sites_fractional": [["Si", 0.0154, 0.0369, 0.44], ["Si", 0.2319, 0.2246, 0.4365], ["Si", 0.9793, 0.4878, 0.4399], ["Si", 0.2825, 0.7878, 0.4436], ["Si", 0.4756, 0.9998, 0.4356], ["Si", 0.7758, 0.2776, 0.4457], ["Si", 0.5273, 0.537, 0.4473], ["Si", 0.7423, 0.7323, 0.4413], ["Ge", 0.1242, 0.3779, 0.3972], ["Si", 0.368, 0.1258, 0.3896], ["Ge", 0.1212, 0.8773, 0.4002], ["Si", 0.386, 0.6395, 0.3994], ["Ge", 0.621, 0.3767, 0.4022], ["Si", 0.8778, 0.1421, 0.3961], ["Ge", 0.6271, 0.8781, 0.3996], ["Si", 0.8745, 0.6259, 0.3946], ["Si", 0.0027, 0.2547, 0.3503], ["Ge", 0.2435, 0.9948, 0.3495], ["Si", 0.0012, 0.751, 0.3528], ["Ge", 0.2569, 0.5074, 0.3539], ["Si", 0.5017, 0.2544, 0.3524], ["Ge", 0.7539, 0.0056, 0.3535], ["Si", 0.5049, 0.7551, 0.3518], ["Ge", 0.7465, 0.4977, 0.3521], ["Si", 0.1236, 0.1264, 0.3072], ["Si", 0.3764, 0.3736, 0.3072], ["Si", 0.1236, 0.6264, 0.3072], ["Si", 0.3764, 0.8736, 0.3072], ["Si", 0.6236, 0.1264, 0.3072], ["Si", 0.8764, 0.3736, 0.3072], ["Si", 0.6236, 0.6264, 0.3072], ["Si", 0.8764, 0.8736, 0.3072], ["Si", 0.9986, 0.0014, 0.2642], ["Si", 0.2514, 0.2486, 0.2642], ["Si", 0.9986, 0.5014, 0.2642], ["Si", 0.2514, 0.7486, 0.2642], ["Si", 0.4986, 0.0014, 0.2642], ["Si", 0.7514, 0.2486, 0.2642], ["Si", 0.4986, 0.5014, 0.2642], ["Si", 0.7514, 0.7486, 0.2642], ["Ge", 0.1236, 0.3736, 0.2204], ["Si", 0.3764, 0.1264, 0.2204], ["Ge", 0.1236, 0.8736, 0.2204], ["Si", 0.3764, 0.6264, 0.2204], ["Ge", 0.6236, 0.3736, 0.2204], ["Si", 0.8764, 0.1264, 0.2204], ["Ge", 0.6236, 0.8736, 0.2204], ["Si", 0.8764, 0.6264, 0.2204], ["Si", 0.9986, 0.2486, 0.1755], ["Ge", 0.2514, 0.0014, 0.1755], ["Si", 0.9986, 0.7486, 0.1755], ["Ge", 0.2514, 0.5014, 0.1755], ["Si", 0.4986, 0.2486, 0.1755], ["Ge", 0.7514, 0.0014, 0.1755], ["Si", 0.4986, 0.7486, 0.1755], ["Ge", 0.7514, 0.5014, 0.1755], ["Si", 0.1236, 0.1264, 0.1316], ["Si", 0.3764, 0.3736, 0.1316], ["Si", 0.1236, 0.6264, 0.1316], ["Si", 0.3764, 0.8736, 0.1316], ["Si", 0.6236, 0.1264, 0.1316], ["Si", 0.8764, 0.3736, 0.1316], ["Si", 0.6236, 0.6264, 0.1316], ["Si", 0.8764, 0.8736, 0.1316], ["Si", 0.0039, 0.9964, 0.0877], ["Si", 0.2542, 0.2431, 0.0891], ["Si", 0.0029, 0.4997, 0.089], ["Si", 0.2481, 0.7486, 0.0877], ["Si", 0.5029, 0.9986, 0.0879], ["Si", 0.7561, 0.2406, 0.0894], ["Si", 0.5068, 0.4952, 0.0896], ["Si", 0.7505, 0.7466, 0.0885], ["Ge", 0.1251, 0.3655, 0.0469], ["Si", 0.3809, 0.1246, 0.0442], ["Ge", 0.1168, 0.8654, 0.0401], ["Si", 0.3827, 0.6229, 0.0493], ["Ge", 0.6258, 0.3581, 0.0464], ["Si", 0.8716, 0.1104, 0.0448], ["Ge", 0.6283, 0.8723, 0.0438], ["Si", 0.8777, 0.6225, 0.0461], ["Si", 0.9815, 0.2548, 0.0056], ["Ge", 0.2776, 0.9748, 0.9987], ["Si", 0.9697, 0.7543, 0.9959], ["Ge", 0.2809, 0.4732, 0.0059], ["Si", 0.4946, 0.2531, 0.9978], ["Ge", 0.7588, 0.9819, 0.9918], ["Si", 0.4871, 0.7548, 0.0025], ["Ge", 0.7687, 0.4725, 0.0027], ["O", 0.8871, 0.7074, 0.7945], ["O", 0.1311, 0.1262, 0.4545], ["O", 0.5629, 0.3994, 0.7814], ["O", 0.3855, 0.8553, 0.9897], ["O", 0.8157, 0.0342, 0.6663], ["O", 0.3771, 0.9028, 0.459], ["Ca", 0.7167, 0.7017, 0.9203], ["O", 0.1894, 0.4209, 0.6793], ["O", 0.7001, 0.5796, 0.796], ["O", 0.021, 0.8353, 0.8434], ["O", 0.7719, 0.6107, 0.7104], ["Ti", 0.6582, 0.529, 0.7397], ["O", 0.7167, 0.8315, 0.5519], ["O", 0.2448, 0.9079, 0.8574], ["O", 0.2976, 0.2797, 0.9204], ["O", 0.7476, 0.3865, 0.7322], ["O", 0.0463, 0.5247, 0.8285], ["O", 0.36, 0.7224, 0.8024], ["O", 0.8201, 0.7785, 0.4813], ["Ti", 0.9152, 0.0721, 0.6162], ["O", 0.5806, 0.5914, 0.5745], ["Ti", 0.8724, 0.5737, 0.6386], ["O", 0.543, 0.6823, 0.9632], ["O", 0.4681, 0.8659, 0.8913], ["O", 0.6534, 0.899, 0.6355], ["O", 0.7131, 0.8905, 0.7971], ["O", 0.058, 0.1928, 0.9675], ["O", 0.967, 0.558, 0.5933], ["O", 0.5536, 0.7338, 0.7423], ["Ti", 0.9131, 0.6887, 0.7334], ["Ca", 0.8408, 0.3669, 0.9108], ["O", 0.3898, 0.8757, 0.69], ["Ti", 0.1, 0.3643, 0.8199], ["O", 0.9085, 0.0264, 0.8233], ["Ti", 0.6099, 0.4707, 0.8329], ["Ca", 0.1151, 0.5808, 0.9065], ["O", 0.4703, 0.0809, 0.6619], ["Ca", 0.0229, 0.042, 0.7309], ["O", 0.6737, 0.2221, 0.6881], ["O", 0.9592, 0.277, 0.8199], ["Ti", 0.6196, 0.7705, 0.5905], ["Ca", 0.2479, 0.5259, 0.492], ["O", 0.7774, 0.1819, 0.8818], ["O", 0.7329, 0.4595, 0.6386], ["Ti", 0.8316, 0.1765, 0.8288], ["O", 0.2355, 0.7212, 0.6397], ["Ti", 0.3932, 0.787, 0.7475], ["O", 0.8747, 0.3894, 0.4539], ["Ti", 0.6609, 0.8677, 0.7447], ["O", 0.0128, 0.5579, 0.7406], ["Ti", 0.6437, 0.0719, 0.6578], ["O", 0.6403, 0.6308, 0.4577], ["Ti", 0.1286, 0.7786, 0.6891], ["O", 0.2645, 0.121, 0.702], ["O", 0.5579, 0.1826, 0.9599], ["O", 0.8425, 0.2342, 0.6236], ["Ti", 0.8129, 0.8505, 0.6534], ["O", 0.4148, 0.378, 0.9888], ["O", 0.8636, 0.6179, 0.8767], ["O", 0.0322, 0.814, 0.7386], ["O", 0.2666, 0.018, 0.9447], ["O", 0.3115, 0.6425, 0.8841], ["Ti", 0.8497, 0.8633, 0.8341], ["O", 0.1378, 0.0227, 0.7868], ["Ca", 0.17, 0.5305, 0.6175], ["O", 0.2524, 0.5287, 0.956], ["Ti", 0.0616, 0.4042, 0.7139], ["Ca", 0.3104, 0.8878, 0.5373], ["O", 0.3143, 0.2069, 0.6214], ["O", 0.9393, 0.9998, 0.4811], ["O", 0.8575, 0.8439, 0.9835], ["Ti", 0.8666, 0.9119, 0.5256], ["O", 0.8028, 0.8388, 0.7149], ["O", 0.7337, 0.2309, 0.4907], ["Ti", 0.2108, 0.0716, 0.6489], ["O", 0.934, 0.9007, 0.6211], ["O", 0.7574, 0.6998, 0.6257], ["O", 0.5038, 0.3787, 0.8719], ["O", 0.4696, 0.2051, 0.7382], ["Ti", 0.1349, 0.2349, 0.9162], ["O", 0.9733, 0.6991, 0.6708], ["Ti", 0.3448, 0.9762, 0.8935], ["O", 0.7689, 0.8738, 0.882], ["Ti", 0.4655, 0.4774, 0.5584], ["O", 0.3069, 0.279, 0.4783], ["O", 0.468, 0.4271, 0.6189], ["O", 0.3071, 0.5138, 0.5605], ["Ti", 0.5766, 0.5306, 0.6424], ["O", 0.9852, 0.8255, 0.5422], ["O", 0.1139, 0.1181, 0.8775], ["Ca", 0.1332, 0.7086, 0.7946], ["O", 0.729, 0.507, 0.9503], ["Ca", 0.3755, 0.3243, 0.6821], ["O", 0.0404, 0.5406, 0.4829], ["O", 0.5365, 0.4879, 0.6982], ["Ca", 0.7272, 0.2313, 0.5603], ["O", 0.5049, 0.6889, 0.6458], ["O", 0.7078, 0.1797, 0.7883], ["O", 0.2543, 0.3197, 0.8381], ["Ti", 0.3795, 0.2693, 0.8709], ["O", 0.4087, 0.9441, 0.7659], ["O", 0.0706, 0.1251, 0.6269], ["Ti", 0.4199, 0.0504, 0.7205], ["O", 0.8838, 0.3542, 0.9865], ["O", 0.3084, 0.9704, 0.6129], ["O", 0.3784, 0.0897, 0.5423], ["Ca", 0.9149, 0.6419, 0.5293], ["Ca", 0.6318, 0.0527, 0.9049], ["O", 0.0534, 0.3679, 0.8995], ["O", 0.1343, 0.3572, 0.7645], ["Ti", 0.0957, 0.9886, 0.8379], ["Ti", 0.3826, 0.8011, 0.6382], ["O", 0.5539, 0.6163, 0.8653], ["O", 0.1324, 0.9371, 0.6772], ["O", 0.2495, 0.7334, 0.4899], ["O", 0.519, 0.0979, 0.4719], ["O", 0.2434, 0.7206, 0.7284], ["Ti", 0.8285, 0.3125, 0.6755], ["O", 0.0226, 0.679, 0.958], ["O", 0.4607, 0.5068, 0.4923], ["O", 0.5119, 0.3101, 0.5421], ["O", 0.9574, 0.2531, 0.7081], ["O", 0.7608, 0.4181, 0.8463], ["Ti", 0.6284, 0.2626, 0.7483], ["Ti", 0.4257, 0.1045, 0.6025], ["Ti", 0.4368, 0.2035, 0.507], ["O", 0.4332, 0.1092, 0.8728], ["O", 0.4596, 0.8251, 0.5811], ["O", 0.5976, 0.1258, 0.602], ["O", 0.9411, 0.4477, 0.6706], ["Ti", 0.4212, 0.724, 0.8574], ["Ca", 0.4468, 0.52, 0.9269], ["O", 0.6038, 0.0049, 0.7183], ["Ti", 0.8676, 0.5607, 0.8263], ["O", 0.8535, 0.0573, 0.5622]]}, "structure_after_r2scan": {"lattice_angstrom": [[10.99, 0.0, 0.0], [0.0, 10.99, 0.0], [0.0, 0.0, 31.308]], "sites_fractional": [["Si", 0.0116, 0.0347, 0.4378], ["Si", 0.2296, 0.2203, 0.4354], ["Si", 0.9791, 0.485, 0.4375], ["Si", 0.2815, 0.7841, 0.442], ["Si", 0.4739, 0.9971, 0.4341], ["Si", 0.7746, 0.2766, 0.444], ["Si", 0.5238, 0.535, 0.4452], ["Si", 0.7412, 0.7277, 0.4399], ["Ge", 0.1254, 0.3755, 0.396], ["Si", 0.3672, 0.1243, 0.3887], ["Ge", 0.119, 0.8743, 0.3997], ["Si", 0.3845, 0.6379, 0.3975], ["Ge", 0.6185, 0.3755, 0.4009], ["Si", 0.8754, 0.1408, 0.3945], ["Ge", 0.6282, 0.8779, 0.3996], ["Si", 0.8742, 0.6245, 0.3933], ["Si", 0.0016, 0.2532, 0.35], ["Ge", 0.2419, 0.9931, 0.3494], ["Si", 0.0, 0.7496, 0.352], ["Ge", 0.2567, 0.5062, 0.353], ["Si", 0.5005, 0.2529, 0.3518], ["Ge", 0.7532, 0.0045, 0.3526], ["Si", 0.5057, 0.7554, 0.3516], ["Ge", 0.746, 0.4965, 0.3516], ["Si", 0.1236, 0.1264, 0.3072], ["Si", 0.3764, 0.3736, 0.3072], ["Si", 0.1236, 0.6264, 0.3072], ["Si", 0.3764, 0.8736, 0.3072], ["Si", 0.6236, 0.1264, 0.3072], ["Si", 0.8764, 0.3736, 0.3072], ["Si", 0.6236, 0.6264, 0.3072], ["Si", 0.8764, 0.8736, 0.3072], ["Si", 0.9986, 0.0014, 0.2642], ["Si", 0.2514, 0.2486, 0.2642], ["Si", 0.9986, 0.5014, 0.2642], ["Si", 0.2514, 0.7486, 0.2642], ["Si", 0.4986, 0.0014, 0.2642], ["Si", 0.7514, 0.2486, 0.2642], ["Si", 0.4986, 0.5014, 0.2642], ["Si", 0.7514, 0.7486, 0.2642], ["Ge", 0.1236, 0.3736, 0.2204], ["Si", 0.3764, 0.1264, 0.2204], ["Ge", 0.1236, 0.8736, 0.2204], ["Si", 0.3764, 0.6264, 0.2204], ["Ge", 0.6236, 0.3736, 0.2204], ["Si", 0.8764, 0.1264, 0.2204], ["Ge", 0.6236, 0.8736, 0.2204], ["Si", 0.8764, 0.6264, 0.2204], ["Si", 0.9986, 0.2486, 0.1755], ["Ge", 0.2514, 0.0014, 0.1755], ["Si", 0.9986, 0.7486, 0.1755], ["Ge", 0.2514, 0.5014, 0.1755], ["Si", 0.4986, 0.2486, 0.1755], ["Ge", 0.7514, 0.0014, 0.1755], ["Si", 0.4986, 0.7486, 0.1755], ["Ge", 0.7514, 0.5014, 0.1755], ["Si", 0.1236, 0.1264, 0.1316], ["Si", 0.3764, 0.3736, 0.1316], ["Si", 0.1236, 0.6264, 0.1316], ["Si", 0.3764, 0.8736, 0.1316], ["Si", 0.6236, 0.1264, 0.1316], ["Si", 0.8764, 0.3736, 0.1316], ["Si", 0.6236, 0.6264, 0.1316], ["Si", 0.8764, 0.8736, 0.1316], ["Si", 0.006, 0.9936, 0.0878], ["Si", 0.2527, 0.2438, 0.0887], ["Si", 0.0044, 0.4984, 0.089], ["Si", 0.2483, 0.7482, 0.0874], ["Si", 0.4992, 0.0022, 0.0879], ["Si", 0.7524, 0.2446, 0.0896], ["Si", 0.5056, 0.4967, 0.0892], ["Si", 0.7529, 0.7455, 0.0892], ["Ge", 0.1236, 0.3647, 0.0451], ["Si", 0.378, 0.1275, 0.0425], ["Ge", 0.1189, 0.8651, 0.038], ["Si", 0.3811, 0.6233, 0.048], ["Ge", 0.624, 0.3623, 0.0446], ["Si", 0.8731, 0.115, 0.0477], ["Ge", 0.6206, 0.868, 0.0459], ["Si", 0.8791, 0.6222, 0.0463], ["Si", 0.9775, 0.2532, 0.0054], ["Ge", 0.2769, 0.9771, 0.9977], ["Si", 0.9647, 0.7571, 0.9965], ["Ge", 0.2778, 0.4761, 0.0052], ["Si", 0.4879, 0.2606, 0.9969], ["Ge", 0.7567, 0.9868, 0.9994], ["Si", 0.4833, 0.757, 0.0014], ["Ge", 0.7717, 0.475, 0.0025], ["O", 0.879, 0.6858, 0.7847], ["O", 0.1273, 0.1226, 0.4526], ["O", 0.555, 0.3934, 0.7804], ["O", 0.3884, 0.8623, 0.9871], ["O", 0.8154, 0.0207, 0.6652], ["O", 0.3745, 0.8996, 0.456], ["Ca", 0.7414, 0.7192, 0.9332], ["O", 0.1826, 0.4052, 0.6792], ["O", 0.6797, 0.5803, 0.7923], ["O", 0.9966, 0.8264, 0.8405], ["O", 0.7581, 0.5991, 0.7059], ["Ti", 0.6468, 0.5168, 0.7374], ["O", 0.7107, 0.8323, 0.5486], ["O", 0.2268, 0.8942, 0.8505], ["O", 0.2745, 0.2828, 0.9207], ["O", 0.7388, 0.3776, 0.7301], ["O", 0.006, 0.5243, 0.8327], ["O", 0.3282, 0.7179, 0.7981], ["O", 0.8203, 0.7705, 0.48], ["Ti", 0.9099, 0.0654, 0.6132], ["O", 0.5708, 0.587, 0.571], ["Ti", 0.8633, 0.5616, 0.6341], ["O", 0.5439, 0.6914, 0.9609], ["O", 0.4334, 0.8824, 0.8883], ["O", 0.6522, 0.8904, 0.6321], ["O", 0.7085, 0.8797, 0.7988], ["O", 0.0429, 0.1828, 0.966], ["O", 0.9631, 0.5454, 0.5899], ["O", 0.5385, 0.7319, 0.7414], ["Ti", 0.9016, 0.6747, 0.7272], ["Ca", 0.8126, 0.3505, 0.9117], ["O", 0.3791, 0.869, 0.6877], ["Ti", 0.0614, 0.3644, 0.8243], ["O", 0.8923, 0.0237, 0.8348], ["Ti", 0.5792, 0.4876, 0.8328], ["Ca", 0.0989, 0.5753, 0.909], ["O", 0.4686, 0.0647, 0.6595], ["Ca", 0.9855, 0.0227, 0.7246], ["O", 0.6675, 0.2095, 0.6873], ["O", 0.9159, 0.2806, 0.8256], ["Ti", 0.6152, 0.7674, 0.5873], ["Ca", 0.2451, 0.5205, 0.4897], ["O", 0.7296, 0.1839, 0.8795], ["O", 0.7233, 0.451, 0.6332], ["Ti", 0.8033, 0.1631, 0.8304], ["O", 0.2283, 0.7124, 0.6352], ["Ti", 0.3762, 0.7821, 0.7455], ["O", 0.8742, 0.387, 0.4506], ["Ti", 0.6545, 0.8554, 0.7452], ["O", 0.02, 0.5562, 0.7328], ["Ti", 0.6411, 0.0626, 0.6565], ["O", 0.6373, 0.6277, 0.455], ["Ti", 0.1174, 0.7717, 0.6852], ["O", 0.2632, 0.1136, 0.698], ["O", 0.548, 0.1906, 0.958], ["O", 0.8314, 0.2218, 0.6223], ["Ti", 0.8099, 0.8382, 0.6502], ["O", 0.4089, 0.3843, 0.9852], ["O", 0.815, 0.6853, 0.866], ["O", 0.0186, 0.8053, 0.7325], ["O", 0.2524, 0.0174, 0.9434], ["O", 0.2777, 0.6527, 0.8827], ["Ti", 0.8209, 0.8583, 0.8437], ["O", 0.0956, 0.0134, 0.7826], ["Ca", 0.1672, 0.5163, 0.6161], ["O", 0.2413, 0.5377, 0.9562], ["Ti", 0.0515, 0.3959, 0.7129], ["Ca", 0.2981, 0.8818, 0.5374], ["O", 0.3135, 0.198, 0.6188], ["O", 0.9288, 0.9975, 0.4773], ["O", 0.8513, 0.8519, 0.986], ["Ti", 0.8627, 0.91, 0.5234], ["O", 0.7913, 0.8276, 0.7123], ["O", 0.7307, 0.2322, 0.489], ["Ti", 0.2025, 0.0632, 0.6463], ["O", 0.924, 0.8934, 0.6154], ["O", 0.7506, 0.6898, 0.6203], ["O", 0.4749, 0.392, 0.8701], ["O", 0.4633, 0.1959, 0.7348], ["Ti", 0.1196, 0.2236, 0.9153], ["O", 0.9566, 0.6948, 0.6642], ["Ti", 0.3076, 0.99, 0.8878], ["O", 0.7407, 0.8983, 0.8902], ["Ti", 0.459, 0.4711, 0.5565], ["O", 0.3031, 0.2733, 0.4776], ["O", 0.4587, 0.423, 0.6164], ["O", 0.2993, 0.5058, 0.5577], ["Ti", 0.5695, 0.525, 0.64], ["O", 0.9874, 0.829, 0.5384], ["O", 0.1265, 0.1041, 0.8747], ["Ca", 0.1084, 0.6996, 0.7912], ["O", 0.7372, 0.5137, 0.9498], ["Ca", 0.3701, 0.314, 0.6799], ["O", 0.04, 0.5378, 0.4804], ["O", 0.5278, 0.4767, 0.6954], ["Ca", 0.7205, 0.2275, 0.5588], ["O", 0.4991, 0.6823, 0.6435], ["O", 0.6959, 0.1626, 0.7843], ["O", 0.2241, 0.3337, 0.8387], ["Ti", 0.352, 0.2805, 0.8698], ["O", 0.3863, 0.9393, 0.764], ["O", 0.0658, 0.1199, 0.6214], ["Ti", 0.4123, 0.04, 0.7182], ["O", 0.8796, 0.3513, 0.9854], ["O", 0.2993, 0.9619, 0.6107], ["O", 0.3761, 0.0802, 0.5405], ["Ca", 0.9242, 0.6415, 0.5273], ["Ca", 0.5925, 0.0505, 0.9066], ["O", 0.032, 0.3519, 0.8971], ["O", 0.0909, 0.3508, 0.768], ["Ti", 0.072, 0.9777, 0.8349], ["Ti", 0.3751, 0.7928, 0.636], ["O", 0.5105, 0.6293, 0.8566], ["O", 0.1198, 0.9321, 0.6733], ["O", 0.247, 0.7294, 0.488], ["O", 0.518, 0.0945, 0.4703], ["O", 0.2308, 0.7136, 0.7232], ["Ti", 0.8201, 0.302, 0.6744], ["O", 0.9866, 0.6868, 0.9528], ["O", 0.4571, 0.5007, 0.4896], ["O", 0.5088, 0.3039, 0.5406], ["O", 0.9464, 0.2408, 0.705], ["O", 0.7286, 0.4553, 0.8554], ["Ti", 0.6168, 0.2572, 0.7481], ["Ti", 0.4224, 0.0925, 0.6012], ["Ti", 0.4335, 0.1968, 0.5062], ["O", 0.4034, 0.1208, 0.868], ["O", 0.4533, 0.8213, 0.5794], ["O", 0.5943, 0.1176, 0.6007], ["O", 0.9313, 0.4384, 0.6684], ["Ti", 0.3766, 0.743, 0.8543], ["Ca", 0.4307, 0.5423, 0.9245], ["O", 0.5963, 0.9883, 0.7172], ["Ti", 0.8339, 0.5753, 0.8266], ["O", 0.8512, 0.0566, 0.5586]]}, "definitions": "The barrier for holes is the channel's valence edge less the insulator's, and that for electrons is the insulator's conduction edge less the channel's. By our own rule, the glass's valence edge passes over one filled level for every 20 anions, which in oxides usually puts it 0.2 to 0.7 eV under the highest, and with nitrogen can put it further. Its conduction edge passes over up to as many empty levels that are spread over fewer than ten atoms.", "run_times": ["r²SCAN and HSE06 on the channel's crystal in our DFT code (8 atoms): 120 s on 16 vCPUs (Intel Xeon).", "melt, quench and vibrations of the glass with PET-MAD, 6 runs (108 atoms): 1,785 to 2,761 s each on 4 vCPUs (AMD EPYC).", "r²SCAN relaxation of the glass in our DFT code, 6 runs (108 atoms): 298 to 961 s each on 16 vCPUs (Intel Xeon).", "levels of the glass in our DFT code, once with HSE06 and twice with dielectric-dependent PBE0, 6 runs (108 atoms): 415 to 753 s each on 16 vCPUs (Intel Xeon).", "melt and quench of the insulator on the channel with PET-MAD, 10 runs (223 atoms): 451 to 1,627 s each on 16 vCPUs (AMD EPYC, Intel Xeon).", "r²SCAN relaxation of the stack in our DFT code, 10 runs (223 atoms): 188 to 380 s each on 16 vCPUs (AMD EPYC, Intel Xeon)."]}